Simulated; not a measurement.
{"formula": "HfSe2S", "space_group": "P2_1/m", "property": "effective masses", "method": {"name": "r²SCAN+rVV10 without spin–orbit coupling or phonons, as the bare bands' conductivity masses, averaged over each edge's carriers at 300 K", "program": "The DFT code and BoltzTraP2 26.3.1"}, "notes": ["The layers lie in the ab plane.", "A carrier's mass is the harmonic mean over directions.", "The distance to the next band is the least at one k-point, among the states within 0.1 eV of the edge.", "Coordinates of k are in the reciprocal axes of the conventional cell."], "caution": "Some of these results are doubtful; see the notes after them.", "values": {"electron_mass_mₑ": 0.31, "electron_masses_by_direction_mₑ": {"at 2° from a": 0.11, "at 2° from the normal to the ab plane": 5.5, "along b": 5.5}, "electron_mass_within_layers_mₑ": 0.21, "electron_density_of_states_mass_mₑ": 1.5, "effective_density_of_conduction_states_at_300_K_per_cm3": 4.5e+19, "conduction_bottom_at": "zone-boundary point k = (0.5, 0, 0)", "distance_to_the_next_conduction_band_eV": 0.14, "hole_mass_mₑ": 1.1, "hole_masses_by_direction_mₑ": {"along b": 0.42, "along a": 2.9, "normal to the ab plane": 13}, "hole_mass_within_layers_mₑ": 0.73, "hole_density_of_states_mass_mₑ": 2.8, "effective_density_of_valence_states_at_300_K_per_cm3": 1.2e+20, "valence_top_at": "near k = (0.06, 0, 0.18)", "distance_to_the_next_valence_band_eV": 0.02}, "structure": {"cell": {"a": 5.252, "b": 3.671, "c": 9.333, "beta": 97.67}, "sites": [["Hf", "2e", 0.2165, 0.25, 0.3534], ["Se", "2e", 0.0535, 0.25, 0.8219], ["Se", "2e", 0.6078, 0.25, 0.8287], ["S", "2e", 0.7377, 0.25, 0.4511]], "relaxed_in": "r²SCAN+rVV10", "starting_structure": "a calculated one from the Open Quantum Materials Database"}, "ground_state": {"method": "r²SCAN+rVV10", "program": "dft", "energy_above_hull_meV_per_atom": 0, "magnetic_order": "none"}, "notes_on_the_results": {"notes": ["The valence band comes within 0.02 eV of its top at Γ too.", "The gap of these bands, 0.59 eV, is well under HSE06's with spin–orbit coupling, 1.03, so a light band's mass is probably too light.", "The remaining notes are on the crystal's structure and ground state.", "At its size, the gap in r²SCAN+rVV10 is typically 20 to 40% too narrow, by our tests, and can be under half the real one."], "on_the_method": {"known_error": "These bands' gap is far from HSE06's, which our tests don't cover, and a light band's mass can then be off by a factor of two or more."}}, "run_times": {"this_property": ["r²SCAN+rVV10 single point with band energies, 5 runs (8 atoms, 126 k-points): from 8 s (bands at 261 k-points) to 14 s (bands at 277 k-points) on 16 vCPUs (AMD EPYC), summing to 55 s.", "r²SCAN+rVV10 single point with band energies (8 atoms, 126 k-points, bands at 1 k-point): 13 s on 4 vCPUs (AMD EPYC).", "BoltzTraP2, band interpolation and Boltzmann transport (8 atoms, 6 bands, 588 irreducible k-points): 8 s on 4 vCPUs (AMD EPYC).", "Together these used 16 vCPU-minutes."]}}